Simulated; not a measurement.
{"formula": "Hf4GaC2Bi", "space_group": "P-6m2", "property": "plasma frequency and Fermi velocity", "method": {"name": "r²SCAN", "program": "The DFT code and BoltzTraP2 26.3.1", "known_error": "In our tests on 28 metals, its plasma frequencies missed the measured ones by 13% in the median and were mostly too high, most of all in the magnets Fe and FeSn, at 1.7 and 2.6 times the measured."}, "notes": ["BoltzTraP2 interpolated the bands from 882 irreducible k-points. The sums over the Fermi surface are at 300 K, without spin–orbit coupling. The plasma frequency is Drude's, unscreened. All electrons are taken to have one mean free path λ, which isn't calculated. Correlations that make electrons heavier are left out."], "structure": {"cell": {"a": 3.348, "c": 14.12}, "sites": [["Hf", "2g", 0, 0, 0.3284], ["Hf", "2h", "1/3", "2/3", 0.1565], ["Ga", "1a", 0, 0, 0], ["C", "2i", "2/3", "1/3", 0.2436], ["Bi", "1d", "1/3", "2/3", 0.5]], "relaxed_in": "r²SCAN", "starting_structure": "a calculated one from the Open Quantum Materials Database"}, "values": {"plasma_frequency_eV": 4.43, "rms_fermi_velocity_1e5_m_per_s": 7.01, "resistivity_times_mean_free_path_1e-16_ohm_m2": 18.4, "lowest_plasma_frequency_eV": 1.82, "highest_plasma_frequency_eV": 5.27, "resistivity_times_mean_free_path_along_best_axis_1e-16_ohm_m2": 13.2, "resistivity_times_mean_free_path_along_worst_axis_1e-16_ohm_m2": 81.3}, "ground_state": {"method": "r²SCAN", "program": "dft", "energy_above_hull_meV_per_atom": 55, "magnetic_order": "none"}, "notes_on_the_results": {"notes": ["The plasma frequency is 5.27 eV in the ab plane and 1.82 along c, with a root mean square of 4.43. On their own k-mesh, these sums have 0.26 states per eV and atom at the Fermi level.", "The resistivity times λ is 13.2 × 10⁻¹⁶ Ω m² in the ab plane and 81.3 along c, with a harmonic mean of 18.4."]}, "run_times": {"this_property": ["r²SCAN single point with band energies, 2 runs (8 atoms, 432 k-points): 26 s (bands at 72 k-points) and 35 s (bands at 132 k-points) on 4 vCPUs (AMD EPYC).", "r²SCAN single point with band energies, 5 runs (8 atoms, 432 k-points): from 18 s (bands at 300 k-points) to 29 s (bands at 882 k-points) on 16 vCPUs (AMD EPYC), summing to 1.9 min.", "BoltzTraP2, band interpolation and Boltzmann transport, 4 runs (8 atoms, 7 bands): from 10 s (132 irreducible k-points) to 22 s (882 irreducible k-points) on 4 vCPUs (Intel Xeon), summing to 58 s.", "Together these used 39 vCPU-minutes."]}}